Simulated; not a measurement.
{"formula": "Ni3Zn2Ga", "space_group": "P4/mmm", "property": "relaxed structure and formation energy", "method": {"name": "r²SCAN", "program": "dft", "known_error": "On alloys and other crystals with few anions or none in our tests, it missed measured formation enthalpies by 0.05 eV per atom and volumes by 1.5% on average. Its competing phases and elements may have used any of our builds. Put on one zero, their energies agreed within 0.13 meV per atom in nine of ten, but about one magnetic run in fifty ended in another state."}, "notes": ["A learned potential took the relaxation's first steps, and DFT finished it. No distortion of lower symmetry was looked for, except any that an order of spins or orbitals brings, so the crystal may be unstable against one.", "The hull is built from a list of measured and predicted phases of these elements, in the same method. Most of those were relaxed by a learned potential and then loosely by DFT, which in a few left the potential's cell as it was.", "In our tests the cohesive energies of 22 transition metals missed by 0.4 eV per atom on average, and a compound carries its elements' errors in proportion.", "The states at the Fermi level are averaged over about 0.1 eV.", "A label such as Ni1 counts that element's sites, in the structure's order.", "The formation energy is relative to ferromagnetic fcc Ni, hcp Zn and α-Ga."], "caution": "Some of these results are doubtful; see the notes after them.", "structure": {"cell": {"a": 2.707, "c": 9.578}, "sites": [["Ni", "1a", 0, 0, 0], ["Ni", "2g", 0, 0, 0.3365], ["Zn", "2h", 0.5, 0.5, 0.1654], ["Ga", "1d", 0.5, 0.5, 0.5]], "relaxed_in": "r²SCAN", "before_relaxation": {"source": "a calculated one from the Alexandria database", "space_group": "P4/mmm", "cell": {"a": 2.755, "c": 9.656}, "sites": [["Ni", "1a", 0, 0, 0], ["Ni", "2g", 0, 0, 0.338], ["Zn", "2h", 0.5, 0.5, 0.1666], ["Ga", "1d", 0.5, 0.5, 0.5]]}}, "values": {"formation_energy_eV_per_atom": -0.297, "energy_above_hull_meV_per_atom": 14, "cohesive_energy_eV_per_atom": 3.59, "band_gap_eV": 0.0, "states_at_fermi_level_per_eV_per_atom": 0.44, "unenhanced_sommerfeld_coefficient_mJ_per_K2_per_mol_of_atoms": 1.04, "density_g_per_cm3": 8.91, "volume_Å3_per_atom": 11.7, "magnetic_order": "none", "dimensions_of_bonding": 3, "is_polar": false, "nearest_neighbours_Å": {"Ni–Ga": 2.47, "Ni–Zn": 2.49}, "neighbours": {"Ni1": "8 Zn at 2.49 Å and 4 Ni at 2.71 Å [cuboctahedron]", "Ni2": "4 Ga at 2.47 Å, 4 Zn at 2.52 Å and 4 Ni at 2.71 Å [cuboctahedron]", "Zn": "8 Ni (4 at 2.49 and 4 at 2.52 Å) and 4 Zn at 2.71 Å [cuboctahedron]", "Ga": "8 Ni at 2.47 Å and 4 Ga at 2.71 Å [cuboctahedron]"}, "shortest_distances_of_other_pairs_Å": {"Zn–Ga": 3.2}, "lowest_mixture_of_other_formulas": [{"formula": "Ni6Zn5Ga", "space_group": "P2/m", "share_of_atoms": 0.752, "formation_energy_eV_per_atom": -0.286, "structure_is_from": "Alexandria"}, {"formula": "Ni3ZnGa3", "space_group": "Ia-3d", "share_of_atoms": 0.139, "formation_energy_eV_per_atom": -0.393, "structure_is_from": "the Materials Project"}, {"formula": "Ni13Ga9", "space_group": "C2/m", "share_of_atoms": 0.109, "formation_energy_eV_per_atom": -0.376, "structure_is_from": "the Materials Project"}], "energy_above_that_mixture_meV_per_atom": 14}, "notes_on_the_results": {"notes": ["Another structure of this formula, one from Alexandria in space group P-3m1, lies 9 meV per atom below the crystal. That structure has a formation energy of −0.306 eV per atom and 11.7 Å³ per atom, and is listed with 6 atoms in its primitive cell. On its own mesh of k-points, that structure's gap is zero in r²SCAN.", "No lower state came from starting with parallel spins."]}, "run_times": {"relaxation_and_ground_state": ["The learned potential PET-OMat, first guess at the structure, which DFT may not use (6 atoms): 11 s on 4 vCPUs (AMD EPYC).", "r²SCAN single point, 5 runs (6 atoms): from 7 s (144 k-points, spin-polarised) to 12 s (486 k-points, spin-polarised, light settings) on 4 vCPUs (AMD EPYC), summing to 49 s.", "r²SCAN relaxation (6 atoms, 512 k-points, 9 steps): 20 s on 4 vCPUs (AMD EPYC).", "r²SCAN single point with band energies (6 atoms, 600 k-points, bands at 288 k-points): 16 s on 4 vCPUs (AMD EPYC).", "Together these used 6.4 vCPU-minutes."]}}